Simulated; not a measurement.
{"formula": "Sc2ZrFe4Ge4", "space_group": "Immm", "property": "orbital make-up of the electronic states", "method": {"name": "r²SCAN, with Löwdin's projections of the states", "program": "our DFT code", "known_error": "In our tests on 61 crystals, our DFT code and VASP agreed within 0.05 eV on a centre and 1 point on a share nine times in ten, but another choice of orbitals often changes a share by 10 to 60% of itself, and typically moves a centre by 0.1 eV, or by 0.3 for an early metal's d and 0.7 for a metal's p."}, "notes": ["Our DFT code projects the states on free atoms' orbitals, made orthogonal by Löwdin's method, and our own script averages over energy, so counts and shares are approximate.", "A shell's centre is the mean energy of the middle 80% of its filled states, over all its element's atoms, and its marks are the means around their 10% and 90% points. Its count includes its share of the bonds, so a formally empty shell has one too.", "Energies are from the Fermi level, and states are counted down to −12 eV, or −17 for Sc 3d, Zr 4d, Ge 4s and Ge 4p. A shell may have gaps between its marks, so its centre is a mean and needn't be a level. Weight in a distant band can pull a mark far out, and the centre too.", "Densities of states are of both spins, and are converged to about 5%, except beside narrow peaks and in dips. Those at the Fermi level are averaged over about 0.1 eV, so beside a steep edge they take in its tail.", "The rest of the states lies in shells that aren't named, such as most elements' outer s, or in no orbital, as between the atoms. Most metals' empty p shells aren't projected on, so their neighbours' counts and shares take in part of that weight.", "The d shell of Sc is wide enough to take in part of the neighbours' states, so its weight in the filled states and at the Fermi level can be too high.", "The remaining notes are on the crystal's structure and ground state.", "r²SCAN puts the magnetic metals Cr, Fe and Co too low in energy beside many of their compounds, so one that has been made can seem unstable, most of all where that element is among its competing phases.", "r²SCAN can give a metal moments that are too large, or that the real one lacks, and can choose the wrong order."], "caution": "The crystal's structure or ground state is in some doubt; see the notes after the results.", "structure": {"cell": {"a": 3.983, "b": 6.697, "c": 12.986}, "sites": [["Sc", "4i", 0, 0, 0.376], ["Zr", "2b", 0, 0.5, 0.5], ["Fe", "8l", 0, 0.1803, 0.1754], ["Ge", "4g", 0, 0.303, 0], ["Ge", "4j", 0.5, 0, 0.2261]], "relaxed_in": "r²SCAN", "starting_structure": "a calculated one from the Open Quantum Materials Database"}, "values": {"filled_shells": {"Sc 3d": {"electrons_per_atom": 2.0, "centre_eV": -2.1, "lower_mark_eV": -6.7, "upper_mark_eV": -0.3}, "Zr 4d": {"electrons_per_atom": 3.1, "centre_eV": -2.36, "lower_mark_eV": -6.4, "upper_mark_eV": -0.5}, "Fe 3d": {"electrons_per_atom": 6.8, "centre_eV": -2.64, "lower_mark_eV": -4.4, "upper_mark_eV": -0.7}, "Ge 4s": {"electrons_per_atom": 1.4, "centre_eV": -9.4, "lower_mark_eV": -10.7, "upper_mark_eV": -5.7}, "Ge 4p": {"electrons_per_atom": 3.3, "centre_eV": -3.4, "lower_mark_eV": -5.7, "upper_mark_eV": -1.2}}, "states_at_the_fermi_level_per_eV_per_atom": 0.48, "mean_states_per_eV_per_atom_in_ranges_from_the_fermi_level": {"−1.5 to 0 eV": 0.74, "−0.3 to 0 eV": 0.55, "0 to 0.3 eV": 0.59, "0 to 1.5 eV": 0.71}, "shares_at_the_fermi_level_percent": {"Fe 3d": 55, "Sc 3d": 20, "Zr 4d": 11, "Ge 4p": 8, "Ge 4s": 1, "the rest": 6}, "states_at_the_fermi_level_per_eV_per_atom_of_its_element": {"Sc 3d": 0.51, "Zr 4d": 0.55, "Fe 3d": 0.72, "Ge 4s": 0.008, "Ge 4p": 0.1}}, "ground_state": {"method": "r²SCAN", "program": "our DFT code", "energy_above_hull_meV_per_atom": 42, "magnetic_order": "antiferromagnetic"}, "notes_on_the_results": {"notes": ["Within 1.5 eV of the Fermi level the density of states, per eV and atom and averaged over about 0.1 eV, is highest (0.97) at −1.40 eV. Within 1.5 eV of the Fermi level it is lowest (0.45) at −0.05 eV.", "The remaining notes are on the crystal's structure and ground state.", "In its magnetic order, a distortion shifts atoms by up to 0.02 Å, which is averaged out in the structure that is given."]}, "run_times": {"this_property": ["Our DFT code, r²SCAN single point with density of states (22 atoms, 180 k-points, 1,210-point k-mesh for the density of states, spin-polarised): 2.9 min on 16 vCPUs (AMD EPYC)."]}}